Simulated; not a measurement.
{"formula": "Ca5Cu2Ag", "space_group": "I4/mcm", "property": "optical response and colour of a metal", "method": {"name": "r²SCAN", "program": "dft", "known_error": "In our tests on 21 metals, its reflectance near 633 nm missed the measured one by 4 percentage points in the median, but by 19 to 28 in copper, TiN and AuAl₂, and in an earlier test by 38 in VN."}, "notes": ["The spectrum is that of independent particles, without local fields or spin–orbit coupling. The free electrons' damping isn't calculated, but taken as 0.1 eV. The transitions between bands are smeared by 0.1 eV, and their lifetimes, which would smooth peaks and dips, are left out.", "A reflectance is a flat surface's at normal incidence, and the colour is that of its mirror reflection in daylight. They and ε are means over polarisations. The film is free-standing and has that mean ε, and the sunlight is AM1.5G. The sphere is far smaller than the wavelength, and a value for a range is a mean over photon energy.", "r²SCAN puts the filled d bands of Cu too high, so any transitions from them begin too low, in a true metal by some tenths of an eV.", "The lowest plasmon is taken as the first energy at which ε₁ rises through zero with an ε₂ under 2, or under 5 if that zero is sharp. The strongest peak of energy loss can lie far higher. Over 8 eV ε₁ often grazes zero, so the plasmon can be many eV wide, and another zero could have counted. Its energy hasn't been tested against measurement."], "structure": {"cell": {"a": 7.741, "c": 14.806}, "sites": [["Ca", "4c", 0, 0, 0], ["Ca", "16l", 0.1717, 0.6717, 0.1413], ["Cu", "8h", 0.389, 0.889, 0], ["Ag", "4a", 0, 0, 0.25]], "relaxed_in": "r²SCAN", "starting_structure": "a calculated one from the Alexandria database"}, "values": {"unscreened_plasma_energy_of_free_electrons_eV": 3.29, "least_unscreened_plasma_energy_over_polarisations_eV": 3.07, "polarisation_of_plasmon_and_onset": "none, as they are those of the mean ε", "lowest_plasmon_eV": 10.1, "interband_onset_eV": null, "reflectance_percent": {"450 nm": 63, "550 nm": 70, "633 nm": 74, "650 nm": 74}, "permittivity_at_633_nm": {"ε1": -11, "ε2": 7.3}, "interband_ε2": {"0.5 eV": 68, "0.75 eV": 56, "1 eV": 37, "1.25 eV": 23, "1.5 eV": 14, "2 eV": 6.7, "3 eV": 3.2, "5 eV": 3.0}, "plasmonic_quality_−ε1/ε2_at_633_nm": 1.5, "colour_CIELAB": {"L*": 87, "a*": 0, "b*": 6, "C*": 6}, "sunlight_absorbed_by_an_opaque_piece_percent": 28, "daylight_through_a_10_nm_film_percent": 50, "width_of_hyperbolic_range_eV": 0.0, "absorption_of_a_small_sphere_in_water_um2_per_um3": {"400 to 700 nm": 50, "700 to 1350 nm": 4.5}, "mean_interband_ε2_from_800_to_2500_nm": 38}, "ground_state": {"method": "r²SCAN", "program": "dft", "energy_above_hull_meV_per_atom": 0, "magnetic_order": "none"}, "notes_on_the_results": {"notes": ["The free electrons' plasma energy is 3.29 eV (3.4 across c and 3.1 along c). The mean ε₁ first rises through zero at 4.69 eV, but with an ε₂ of 2.4 that is too damped to count as a plasmon. With such a loss a zero counts only if its width is under a fifth of its energy, and this one's width is 3.71 eV. The lowest zero that is sharp, or has little loss, is the plasmon at 10.10 eV.", "Up to 8 eV, the mean ε₂ of the transitions between bands has a local peak of 3.1 at 5.2 eV. It is already over 1 at 0.3 eV, the lowest energy that is looked at, so no onset is given. A clear window, in which it stays under 1 just above the plasmon, is looked for only where the plasmon lies under 5 eV.", "Between 0.5 and 5 eV, a small sphere of it in water absorbs with its most prominent peak at 4.20 eV, where its cross-section for each volume is 105 μm² per μm³ and ε is −1.5 + 2.5i for the polarisation that absorbs most. The sphere's plasmon needs ε₁ near −3.5 and a small ε₂.", "From 4.64 eV to 4.77 eV, ε₁ is negative for one polarisation and positive for another. But to count as hyperbolic it has to be larger in size than ε₂ in both, and no such range is 0.05 eV wide. Within that stretch it comes nearest at 4.67 eV, where ε is −0.10 + 2.3i across c and 0.10 + 2.5i along c."]}, "run_times": {"this_property": ["r²SCAN single point with independent-particle optics (16 atoms, 147 k-points, 280 bands, k·p interpolation between the k-points): 2.9 min on 4 vCPUs (AMD EPYC)."]}}